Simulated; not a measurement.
{"formula": "Ni15CuSb4", "space_group": "P4/mmm", "property": "magnetic ground state among collinear orders", "method": {"name": "r²SCAN", "program": "dft", "known_error": "On metals of V to Ni other than oxides and halides in our tests, it told rightly whether a magnet has a net moment or is an antiferromagnet in 82 of 96, made strong magnets' net moments 14% too large on average, and gave moments to 13 of 22 that have no magnetic order. Its competing phases and elements may have used any of our builds. Put on one zero, their energies agreed within 0.13 meV per atom in nine of ten, but about one magnetic run in fifty ended in another state."}, "notes": ["The moments are spins alone, and a site's is that within a sphere whose radius is about 0.4 of its atom's shortest bond.", "A label such as Ni1 counts that element's sites, in the structure's order.", "The values with spin–orbit coupling rest on a further run, with no atom moved and the spins started along c. All the others leave it out.", "Moments that are too large can reverse the polarisation's sign, as they do in iron.", "In our tests r²SCAN made most magnetic metals' net moments too large, a few by over half. A weak moment can be several times too large, and even a large one may not be real."], "caution": "Some of these results are doubtful; see the notes after them.", "values": {"magnetic_order": "ferromagnetic", "kind_of_order_is_decided_in_this_method": false, "net_moment_μB_per_formula_unit": 1.25, "magnetisation_T": 0.06, "site_moments_μB": {"Ni1": 0.73, "Ni2": -0.03, "Ni3": -0.04, "Ni5": 0.33, "Ni6": -0.11}, "spin_polarisation_at_fermi_level_percent": -10, "with_spin_orbit": {"sizes_of_spin_moments_μB": {"Ni": {"from": 0.0, "to": 0.71}}, "net_spin_moment_μB_per_formula_unit": 1.32}, "without_it_on_the_same_k_points": {"sizes_of_spin_moments_μB": {"Ni": {"from": 0.0, "to": 0.72}}, "net_spin_moment_μB_per_formula_unit": 1.32}, "list_of_orders": [{"order": "parallel spins", "energy_meV_per_magnetic_atom": 0}, {"order": "spins opposed in none of the Ni1–Ni1 pairs at 3.68 Å and all of the Ni5–Ni5 pairs at 14.76 Å", "energy_meV_per_magnetic_atom": 0.0}, {"order": "spins opposed in half of the Ni1–Ni1 pairs at 3.68 Å and all of the Ni5–Ni5 pairs at 14.76 Å (0.2 to 0.7 μB on only 3/5 of the Ni)", "energy_meV_per_magnetic_atom": 83}]}, "structure": {"cell": {"a": 3.68, "c": 18.019}, "sites": [["Ni", "1a", 0, 0, 0], ["Ni", "2e", 0, 0.5, 0.5], ["Ni", "2g", 0, 0, 0.1967], ["Ni", "2g", 0, 0, 0.3984], ["Ni", "4i", 0, 0.5, 0.0904], ["Ni", "4i", 0, 0.5, 0.2956], ["Cu", "1c", 0.5, 0.5, 0], ["Sb", "2h", 0.5, 0.5, 0.1893], ["Sb", "2h", 0.5, 0.5, 0.3969]], "relaxed_in": "r²SCAN", "starting_structure": "a calculated one from the Alexandria database"}, "ground_state": {"method": "r²SCAN", "program": "dft", "energy_above_hull_meV_per_atom": 35}, "notes_on_the_results": {"notes": ["By their coarse meshes of k-points, the list's energies can be several meV off.", "The polarisation is averaged over about 0.1 eV, and is negative since it favours the minority spin.", "The magnetic order is undecided, since the lowest states are too close to rank with confidence. One of them has opposed spins and no net moment, and the values are for another.", "No state is clearly lower than this one, of those found from 16 collinear starts. The list's distances and energies, per magnetic atom, are from rougher runs with fewer k-points, on the structure relaxed from parallel spins. With the full k-points, and relaxed only where that promised a gain, the best other state lies 0.7 meV per magnetic atom lower. That is so slight that parallel spins are shown by convention. The list leaves out further states, from +87 up. The atoms that count as magnetic here are 7% of the Ni."]}}